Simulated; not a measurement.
{"formula": "YIr2GaB", "space_group": "Cmcm", "property": "relaxed structure and formation energy", "method": {"name": "r²SCAN", "program": "dft", "known_error": "On alloys and other crystals with few anions or none in our tests, it missed measured formation enthalpies by 0.05 eV per atom and volumes by 1.5% on average. Its competing phases and elements may have used any of our builds. Put on one zero, their energies agreed within 0.13 meV per atom in nine of ten, but about one magnetic run in fifty ended in another state."}, "notes": ["A learned potential took the relaxation's first steps, and DFT finished it. No distortion of lower symmetry was looked for, except any that an order of spins or orbitals brings, so the crystal may be unstable against one.", "The values with spin–orbit coupling rest on a further run, with no atom moved. All the others leave it out.", "The hull is built from a list of measured and predicted phases of these elements, in the same method. Most of those were relaxed by a learned potential and then loosely by DFT, which in a few left the potential's cell as it was.", "In our tests the cohesive energies of 22 transition metals missed by 0.4 eV per atom on average, and a compound carries its elements' errors in proportion.", "The states at the Fermi level are averaged over about 0.1 eV.", "Our list of phases has no other structure of this formula, so none was compared."], "values": {"formation_energy_eV_per_atom": -0.777, "energy_above_hull_meV_per_atom": 61, "cohesive_energy_eV_per_atom": 6.26, "band_gap_eV": 0.0, "states_at_fermi_level_per_eV_per_atom": 0.39, "unenhanced_sommerfeld_coefficient_mJ_per_K2_per_mol_of_atoms": 0.91, "density_g_per_cm3": 11.29, "volume_Å3_per_atom": 16.29, "magnetic_order": "none", "formation_energy_with_spin_orbit_eV_per_atom": -0.771, "band_gap_with_spin_orbit_eV": 0.0, "states_at_fermi_level_with_spin_orbit_per_eV_per_atom": 0.38, "dimensions_of_bonding": 3, "is_polar": false, "nearest_neighbours_Å": {"Ir–B": 1.9, "Ir–Ga": 2.54, "Y–B": 2.76}, "neighbours": {"Y": "4 B at 2.76 Å, 3 Ga (2 at 3.14 and 1 at 3.16 Å) and 4 Ir at 3.29 Å", "Ir": "1 B at 1.90 Å, 3 Ga at 2.54 Å, 3 Ir (1 at 2.77 and 2 at 2.89 Å) and 2 Y at 3.29 Å", "Ga": "6 Ir at 2.54 Å and 3 Y (2 at 3.14 and 1 at 3.16 Å)", "B": "2 Ir at 1.90 Å (180° apart) and 4 Y at 2.76 Å [BIr₂Y₄ octahedron, uneven bonds]"}, "shortest_distances_of_other_pairs_Å": {"Y–Y": 3.82, "Ga–Ga": 3.99}, "lowest_mixture_of_other_formulas": [{"formula": "Y2Ir5B4", "space_group": "Fmmm", "share_of_atoms": 0.55, "formation_energy_eV_per_atom": -0.825, "structure_is_from": "OQMD"}, {"formula": "Y2Ir3Ga5", "space_group": "Ibam", "share_of_atoms": 0.375, "formation_energy_eV_per_atom": -0.843, "structure_is_from": "Alexandria"}, {"formula": "YIr2", "space_group": "Fd-3m", "share_of_atoms": 0.037, "formation_energy_eV_per_atom": -0.872, "structure_is_from": "the Materials Project"}, {"formula": "YIrGa", "space_group": "Pnma", "share_of_atoms": 0.037, "formation_energy_eV_per_atom": -0.944, "structure_is_from": "the Materials Project"}], "energy_above_that_mixture_meV_per_atom": 61}, "structure": {"cell": {"a": 3.987, "b": 11.167, "c": 7.318}, "sites": [["Y", "4c", 0, 0.4506, 0.25], ["Ir", "8f", 0, 0.1654, 0.0604], ["Ga", "4c", 0, 0.7333, 0.25], ["B", "4a", 0, 0, 0]], "relaxed_in": "r²SCAN", "before_relaxation": {"source": "a calculated one from the Alexandria database", "space_group": "Cmcm", "cell": {"a": 4.002, "b": 11.264, "c": 7.381}, "sites": [["Y", "4c", 0, 0.4512, 0.25], ["Ir", "8f", 0, 0.1657, 0.0601], ["Ga", "4c", 0, 0.733, 0.25], ["B", "4a", 0, 0, 0]]}}, "notes_on_the_results": {"notes": ["The formation energy is relative to hcp Y (ferromagnetic in r²SCAN, unlike the real metal; the moments lower that metal by about 40 meV per Y atom), fcc Ir, α-Ga and α-rhombohedral B.", "No lower state came from starting with parallel spins."]}, "run_times": {"relaxation_and_ground_state": ["The learned potential PET-MAD, first guess at the structure, which DFT may not use (10 atoms): 10 s on 4 vCPUs (AMD EPYC).", "r²SCAN single point, 5 runs (10 atoms): from 9 s (240 k-points, light settings) to 27 s (240 k-points, spin-polarised, light settings) on 4 vCPUs (Intel Xeon), summing to 93 s.", "r²SCAN relaxation, 2 runs (10 atoms): 7 s (240 k-points, 6 steps) and 20 s (540 k-points, 5 steps) on 16 vCPUs.", "r²SCAN single point with band energies (10 atoms, 300 k-points, bands at 244 k-points): 11 s on 16 vCPUs (Intel Xeon).", "r²SCAN single point with density of states (10 atoms, 108 k-points, 864-point k-mesh for the density of states): 12 s on 16 vCPUs (Intel Xeon).", "r²SCAN+SOC single point with density of states (10 atoms, 108 k-points, 864-point k-mesh for the density of states): 20 s on 16 vCPUs (AMD EPYC).", "Together these used 26 vCPU-minutes."]}}